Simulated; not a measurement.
{"formula": "Ti4AuAlC2", "space_group": "P-6m2", "property": "orbital make-up of the electronic states", "method": {"name": "r²SCAN, with Löwdin's projections of the states", "program": "our DFT code", "known_error": "In our tests on 61 crystals, our DFT code and VASP agreed within 0.05 eV on a centre and 1 point on a share nine times in ten, but another choice of orbitals often changes a share by 10 to 60% of itself, and typically moves a centre by 0.1 eV, or by 0.3 for an early metal's d and 0.7 for a metal's p."}, "notes": ["Our DFT code projects the states on free atoms' orbitals, made orthogonal by Löwdin's method, and our own script averages over energy, so counts and shares are approximate.", "A shell's centre is the mean energy of the middle 80% of its filled states, over all its element's atoms, and its marks are the means around their 10% and 90% points. Its count includes its share of the bonds, so a formally empty shell has one too.", "Energies are from the Fermi level, and states are counted down to −12 eV, or −17 for Ti 3d, Al 3p and C 2p. A shell may have gaps between its marks, so its centre is a mean and needn't be a level. Weight in a distant band can pull a mark far out, and the centre too.", "Densities of states are of both spins, and are converged to about 5%, except beside narrow peaks and in dips. Those at the Fermi level are averaged over about 0.1 eV, so beside a steep edge they take in its tail.", "The rest of the states lies in shells that aren't named, such as most elements' outer s, or in no orbital, as between the atoms. Most metals' empty p shells aren't projected on, so their neighbours' counts and shares take in part of that weight.", "These states are calculated without spin–orbit coupling, which would split Au 5d."], "caution": "The crystal's structure or ground state is in some doubt; see the notes after the results.", "structure": {"cell": {"a": 3.057, "c": 13.689}, "sites": [["Ti", "2g", 0, 0, 0.3338], ["Ti", "2h", "1/3", "2/3", 0.1649], ["Au", "1a", 0, 0, 0], ["Al", "1d", "1/3", "2/3", 0.5], ["C", "2i", "2/3", "1/3", 0.2492]], "relaxed_in": "r²SCAN", "starting_structure": "a calculated one from the Open Quantum Materials Database"}, "values": {"filled_shells": {"Ti 3d": {"electrons_per_atom": 2.8, "centre_eV": -2.28, "lower_mark_eV": -6.4, "upper_mark_eV": -0.3}, "Au 5d": {"electrons_per_atom": 9.6, "centre_eV": -4.78, "lower_mark_eV": -5.9, "upper_mark_eV": -3.2}, "Al 3p": {"electrons_per_atom": 2.4, "centre_eV": -2.49, "lower_mark_eV": -6.2, "upper_mark_eV": -0.8}, "C 2p": {"electrons_per_atom": 3.4, "centre_eV": -3.43, "lower_mark_eV": -4.9, "upper_mark_eV": -2.4}}, "states_at_the_fermi_level_per_eV_per_atom": 0.57, "mean_states_per_eV_per_atom_in_ranges_from_the_fermi_level": {"−1.5 to 0 eV": 0.62, "−0.3 to 0 eV": 0.55, "0 to 0.3 eV": 0.49, "0 to 1.5 eV": 0.5}, "shares_at_the_fermi_level_percent": {"Ti 3d": 78, "Al 3p": 3, "C 2p": 3, "Au 5d": 2, "the rest": 14}, "states_at_the_fermi_level_per_eV_per_atom_of_its_element": {"Ti 3d": 0.9, "Au 5d": 0.076, "Al 3p": 0.15, "C 2p": 0.069}}, "ground_state": {"method": "r²SCAN", "program": "our DFT code", "energy_above_hull_meV_per_atom": 30, "magnetic_order": "ferromagnetic", "kind_of_order_is_decided_in_this_method": false}, "notes_on_the_results": {"notes": ["Within 1.5 eV of the Fermi level the density of states, per eV and atom and averaged over about 0.1 eV, is highest (0.78) at −0.90 eV. It stays above half of that from −1.53 to +0.23 eV, which reaches beyond those 1.5 eV. Within 1.5 eV of the Fermi level it is lowest (0.37) at +0.75 eV.", "The remaining notes are on the crystal's structure and ground state.", "The magnetic order is undecided, since the lowest states are too close to rank with confidence. DFT often gives a metal weak moments that the real one lacks, so this one's may not be real."]}, "run_times": {"this_property": ["Our DFT code, r²SCAN single point with density of states (8 atoms, 507 k-points, 3,125-point k-mesh for the density of states, spin-polarised): 32 s on 16 vCPUs (AMD EPYC)."]}}